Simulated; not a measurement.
{"series": "addition to dangling bonds, as the face changes (reaction: GeCl₂(g) → GeCl₂*; crystal: Ge; cover of the other sites: H)", "what_changes": "the face", "about": "These values are gathered from the members' own records, and the series may have further members that aren't given here. A pair of members is compared in the methods that have both. The methods disagree on it if two put it in opposite orders, each by more than any stated margin, and it's otherwise too close to tell if one is within that margin. Signs are counted likewise. A percentage is null where the mean size is within the margin. Agreement between methods doesn't show that they're right.", "quantities": [{"quantity": "the reaction energy, in eV", "methods_and_checks": ["Plane-wave PAW DFT on slabs in the DFT code, with no zero-point terms. A learned potential proposed the structures, r²SCAN+rVV10 converged them, and any other method is a single point on those. This sort of step missed our check against measurements. Against the measured activation energy of acetylene's sticking on Si(001), with zero-point terms added and the lowest of our mechanisms, r²SCAN+rVV10 was 0.50 eV too low (311% of its size). On the same structures the error was 0.48 eV (302%) in HSE06-D3(BJ), 0.41 eV (255%) in rev-vdW-DF2, 0.01 eV (6%) in RPBE. An apparent activation energy of sticking is only a rough measure of the saddle's energy from the gas. RPBE has no dispersion term, so can put a state that dispersion binds, as it does a large adsorbed molecule, far too high. The methods' agreement is therefore also counted without it. A value “on a cluster” is a hybrid's on the slab, corrected to the named method on a cluster that is cut from it, and so isn't independent of that hybrid's."], "members": [{"member": "(001)-2×1, at the two atoms of one dimer (bare Ge and bare Ge)", "r²SCAN+rVV10": -1.55, "HSE06-D3(BJ)": -1.59, "rev-vdW-DF2": -1.03, "RPBE": -0.49, "ωB97M-V on a cluster": -1.26}, {"member": "(110), at two bonded surface atoms (bare Ge and bare Ge)", "note": "Its own record lists a doubt. Its barrier counts from a state that already has one of the new bonds, so its saddle is only the later part's.", "r²SCAN+rVV10": -1.03, "HSE06-D3(BJ)": -1.1, "rev-vdW-DF2": -0.51, "RPBE": 0.02, "ωB97M-V on a cluster": -0.77}], "agreement": {"margin": 0.03, "all methods but RPBE and ωB97M-V on a cluster": {"on_each_member's_sign": {"agree": 2, "disagree": 0}, "on_each_pair's_order": {"agree": 1, "disagree": 0}}, "all methods": {"on_each_member's_sign": {"agree": 1, "disagree": 0, "too_close_to_tell": 1}, "on_each_pair's_order": {"agree": 1, "disagree": 0}}, "HSE06-D3(BJ) against r²SCAN+rVV10": {"on_each_member's_sign": {"agree": 2, "disagree": 0}, "on_each_pair's_order": {"agree": 1, "disagree": 0}, "mean_difference": -0.055, "mean_absolute_difference_as_percent_of_the_mean_size": 4.3, "mean_absolute_difference_in_changes_between_members_as_percent_of_their_mean_size": 5.8}, "rev-vdW-DF2 against r²SCAN+rVV10": {"on_each_member's_sign": {"agree": 2, "disagree": 0}, "on_each_pair's_order": {"agree": 1, "disagree": 0}, "mean_difference": 0.52, "mean_absolute_difference_as_percent_of_the_mean_size": 40.3, "mean_absolute_difference_in_changes_between_members_as_percent_of_their_mean_size": 0.0}, "RPBE against r²SCAN+rVV10": {"on_each_member's_sign": {"agree": 1, "disagree": 0, "too_close_to_tell": 1}, "on_each_pair's_order": {"agree": 1, "disagree": 0}, "mean_difference": 1.06, "mean_absolute_difference_as_percent_of_the_mean_size": 81.8, "mean_absolute_difference_in_changes_between_members_as_percent_of_their_mean_size": 1.9}, "ωB97M-V on a cluster against r²SCAN+rVV10": {"on_each_member's_sign": {"agree": 2, "disagree": 0}, "on_each_pair's_order": {"agree": 1, "disagree": 0}, "mean_difference": 0.275, "mean_absolute_difference_as_percent_of_the_mean_size": 21.3, "mean_absolute_difference_in_changes_between_members_as_percent_of_their_mean_size": 5.8}}}]}